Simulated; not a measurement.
{"series": "Core levels after adsorption of the radicals CH3, NH2, OH and F on bare C54-TiSi₂(001)", "what_changes": "the element", "about": "These values are gathered from the members' own records, and the series may have further members that aren't given here. A pair of members is compared in the methods that have both. The methods disagree on it if two put it in opposite orders, each by more than any stated margin, and it's otherwise too close to tell if one is within that margin. Signs are counted likewise. A percentage is null where the mean size is within the margin. Agreement between methods doesn't show that they're right.", "quantities": [{"quantity": "shift from the substrate's own line, of a surface atom that the species has changed, in eV", "methods_and_checks": ["Plane-wave PAW DFT in VASP 6.6.1, as the difference of total energies with and without a core hole, corrected on a surface for the hole's periodic images. Each functional takes the same structure, which r²SCAN+rVV10 in our DFT code relaxed, mostly from a learned potential's proposal. Each element's binding energies are tied to one measured line, so the functionals' agreement on their size shows little, and it's their changes between members that test them. The runs have a frozen core, and on our test molecules r²SCAN's 2p shifts of Al, Si, P and S were on average 6 to 7% larger than all-electron PySCF's, by up to 0.6 eV, and some metals' were off by as large a share or more. A small shift whose initial- and final-state parts nearly cancel can be off by a larger one. A member with unlike atoms of an element gives the sort that its note names. Unless the quantity names an element, that atom can be of another element from one member to the next, as the one that binds comes first. Outside metals each face has its own zero, its vacuum level, so a change of binding energy between faces includes that of their potentials, and spectra wouldn't show it as it stands. Members can differ in their site and coverage, and their own records have the known errors."], "members": [{"member": "CH3", "note": "2p3/2 of surface Si bonded to 2 Si and 4 Ti, and to C of the species; its sort is unchecked against measurements", "r²SCAN": 0.42, "RPBE": 0.4, "PBEsol": 0.4}, {"member": "NH2", "note": "2p3/2 of surface Ti bonded to 7 Si, and to N of the species; its sort is unchecked against measurements", "r²SCAN": 0.61, "RPBE": 0.56, "PBEsol": 0.55}, {"member": "OH", "note": "2p3/2 of surface Ti bonded to 8 Si, and to O of the species; its sort is unchecked against measurements", "r²SCAN": 1.11, "RPBE": 1.04, "PBEsol": 1.04}, {"member": "F", "note": "2p3/2 of surface Ti bonded to 8 Si, and to F of the species; its sort is unchecked against measurements", "r²SCAN": 1.15, "RPBE": 1.08, "PBEsol": 1.08}], "agreement": {"margin": 0.1, "all methods": {"on_each_member's_sign": {"agree": 4, "disagree": 0}, "on_each_pair's_order": {"agree": 5, "disagree": 0, "too_close_to_tell": 1}}, "RPBE against r²SCAN": {"on_each_member's_sign": {"agree": 4, "disagree": 0}, "on_each_pair's_order": {"agree": 5, "disagree": 0, "too_close_to_tell": 1}, "mean_difference": -0.0525, "mean_absolute_difference_as_percent_of_the_mean_size": 6.4, "mean_absolute_difference_in_changes_between_members_as_percent_of_their_mean_size": 6.3}, "PBEsol against r²SCAN": {"on_each_member's_sign": {"agree": 4, "disagree": 0}, "on_each_pair's_order": {"agree": 5, "disagree": 0, "too_close_to_tell": 1}, "mean_difference": -0.055, "mean_absolute_difference_as_percent_of_the_mean_size": 6.7, "mean_absolute_difference_in_changes_between_members_as_percent_of_their_mean_size": 5.9}}}]}